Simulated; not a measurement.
{"step": "IrF6* + H* → IrF5* + HF*", "face": "Ir(211)", "about": "Part of a network of reactions for the thermal atomic layer deposition of Ir on itself. The slab was cut from the crystal at rev-vdW-DF2's lattice (a = 3.859 Å), and is 8.5 Å thick, with its lowest 50% of atoms held. It has (111) terraces three atoms wide, between (100) steps. In rev-vdW-DF2's tests of this slab with Cl, CO and an adatom, a finer k-mesh than the energies' moved an energy of adsorption by up to 0.008 eV (0.4%), a wider cell (where the site was the same) by 0.009 eV (0.5%), and more held layers by 0.02 eV (1.2%), where the percentages are of those energies' mean size.", "method": "Plane-wave PAW DFT in our DFT code. rev-vdW-DF2 made the structures and vibrations, from starts that learned potentials proposed, and r²SCAN+rVV10, optB88-vdW and RPBE are single points on those structures. optB88-vdW is close kin to rev-vdW-DF2, so their agreement shows little, and RPBE has no dispersion, so it binds large fragments too weakly. A star marks what is adsorbed. Each fragment is alone in its cell on a clean face, where a film that grows is crowded and rough. Energies are electronic, with no zero-point energy unless they say so. The slab is Ir72, with its lowest 36 atoms held, in a cell of 1.09 nm² by 25 Å, with a dipole correction. Its k-mesh is 2×2 shifted for structures and 3×3 shifted for energies, which are extrapolated from a Gaussian smearing of 0.2 eV. Each energy had a search for lower electronic states. rev-vdW-DF2's also tested for a magnet, and the other methods have spin only where it found one. Wavenumbers are with the slab held still, so by the reduced mass the stretch of a bond to one of its atoms is too low, by up to about half where that atom is much the lighter. Reactants and products are each at their lowest found, and apart, from runs that aren't among those timed here. For a metal complex that any cycle doses, a whole silane, H2, O2, O3 and N2O, that is only among the forms in which it lands from the gas. Atoms count as bonded within 1.22 times the sum of their covalent radii plus 0.1 Å, and hollows of different stacking aren't told apart.", "search": "The learned potential PET-MAD began 36 scans and 80 guesses with the bonds half made, and refined the lowest. Another learned potential climbed from 32 copies of the lowest tops. DFT tried 1 of the lowest paths, and a lower one may exist. Moves between sites and conformers are taken to be faster than the step. One calculator jumped between all these structures, which is the likely cause of any warning on its trajectory's energy.", "known_errors": ["Against 15 barriers of small molecules on Ru, Rh, Ir and NiAl, derived from measurements (three are those of functionals that match molecular beams, one of them RPBE), the mean absolute error was 0.41 eV (46% of the mean size) in rev-vdW-DF2, 0.50 (55%) in r²SCAN+rVV10, 0.35 (39%) in optB88-vdW and 0.16 (18%) in RPBE. On average rev-vdW-DF2 put the 7 from the gas 0.56 eV (77%) too low, the 5 splittings on the surface 0.29 eV (31%) too low and the 3 recombinations 0.28 eV (22%) too high. In rev-vdW-DF2, 29 differences between them of over 0.2 eV (0.87 on average) were 58% off, and 86% had the right sign. So rev-vdW-DF2 missed our pass mark (0.2 eV and 25%, with differences under 50% off and 85% right in sign). RPBE met it. Trends between faces are barely tested. No measured case had a halogen, a precursor or a large ligand, or was on Mo or a silicide.", "In all 26 whole reactions that were checked against tabulated enthalpies (of metal halides, carbonyls and RuO₄), all four methods put the way from the gaseous precursor to the film too far uphill, by a mean 1.6 to 1.9 eV a molecule (47% to 57% of the mean size). Their spread doesn't show this error, and how it's shared among the steps is unknown.", "A random 162 steps were searched again on PET-MAD alone, about three times as hard and from another seed. In rev-vdW-DF2 its top was over 0.1 eV lower (about 14% of a typical barrier) in 24, and that much higher in 11. Only 10 of the lower ones were converged saddles that lead to the products, and those were at most 0.5 eV lower.", "As a test of the program alone, VASP made r²SCAN+rVV10 single points on the same structures for 1099 steps of smaller fragments without spin. Its barriers differed from our DFT code's by a mean 0.004 eV (0.6% of their mean size), and by at most 0.03."], "outcome": "On the lowest proposed path DFT couldn't converge this step's saddle, so the barrier is only an estimate, which may be too high or too low. The top is no stationary point: DFT relaxed it with its reacting coordinates held where PET-MAD's path was highest, and with springs on any other bond within the adsorbate that was about to part. ", "reaction_energy_eV": {"rev-vdW-DF2": -0.71, "r²SCAN+rVV10": -0.79, "optB88-vdW": -0.68, "RPBE": -0.37, "range": "0.42 eV, 66% of their mean size (0.11 eV without RPBE)", "signs": "agree"}, "in_rev-vdW-DF2": {"apart": {"IrF6*": "Ir to 1 Ir; F to 1 Ir (×3)", "H*": "H to 2 Ir", "IrF5*": "Ir to 2 Ir; F to 1 Ir (×3)", "HF*": "no bond to the slab"}, "at_the_top": {"bonds_to_the_slab_Å": {"Ir1–Ir(s)": [2.34], "F2–Ir(s)": [2.23], "F3–Ir(s)": [2.19], "F4–Ir(s)": [2.26], "F5–Ir(s)": [2.19], "H8–Ir(s)": [1.91]}, "own_bonds_Å": {"Ir1–F3": 2.1, "Ir1–F4": 2.0, "Ir1–F5": 2.12, "Ir1–F6": 1.88, "Ir1–F7": 1.94}, "bader_charge_e": -1.42, "bader_charges_e": {"Ir1": 1.68, "F2": -0.6, "F3": -0.57, "F4": -0.55, "F5": -0.59, "F6": -0.49, "F7": -0.51, "H8": 0.21}, "work_function_eV": {"clean": 5.53, "with_it": 7.0}, "d_band_centre_of_the_bonded_atoms_when_clean_eV": -2.05, "largest_move_of_a_slab_atom_Å": 0.14, "wavenumbers_cm-1": "948i 21i 53 56 74 95 105 150 171 174 192 214 230 270 293 306 335 368 375 396 458 536 542 634"}}, "run_times": ["a search for a fragment's poses with the learned potential PET-MAD (79 atoms): 738 s on 16 vCPUs (AMD EPYC).", "a search for a step's saddles with the learned potential PET-MAD (80 atoms): 4,651 s on 16 vCPUs (Intel Xeon).", "rev-vdW-DF2 search for a saddle and its ends in our DFT code, with the learned potential PET-MAD choosing the steps, 2 runs (80 atoms): 680 to 15,970 s each on 16 vCPUs (AMD EPYC, Intel Xeon).", "rev-vdW-DF2 relaxation of a slab in our DFT code (72 atoms): 37 s on 16 vCPUs (AMD EPYC).", "rev-vdW-DF2 single point on a slab in our DFT code, with a search for lower electronic states, 3 runs (72 to 80 atoms): 23 to 451 s each on 16 vCPUs (AMD EPYC).", "r²SCAN+rVV10 single point on a slab in our DFT code, with a search for lower electronic states, 2 runs (72 to 80 atoms): 120 to 282 s each on 16 vCPUs (AMD EPYC).", "optB88-vdW single point on a slab in our DFT code, with a search for lower electronic states, 2 runs (72 to 80 atoms): 48 to 96 s each on 16 vCPUs (AMD EPYC, Intel Xeon).", "RPBE single point on a slab in our DFT code, with a search for lower electronic states, 2 runs (72 to 80 atoms): 37 to 45 s each on 16 vCPUs (AMD EPYC).", "searches for saddles and their ends with a learned potential, and not DFT (80 atoms): 52 s on one shared H100.", "rev-vdW-DF2 force constants of an adsorbate by finite differences in our DFT code, 2 runs (80 atoms): 373 to 377 s each on 16 vCPUs (AMD EPYC)."]}